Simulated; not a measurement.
{"formula": "InGeS3", "space_group": "P-31m", "property": "pair of antisites", "of": {"defect": "Ge and In on each other's sites", "charge": 0}, "method": {"name": "r²SCAN+rVV10 supercell, relaxed in a fixed cell", "program": "dft", "known_error": "It wasn't checked against measurement; in our tests larger cells changed it by up to 0.52 eV, and may change it by more where the two atoms aren't neighbours or leave their sites."}, "notes": ["Two nearby atoms of unlike elements, from among Ge and In, were exchanged in a supercell of 60 atoms that repeats every 10.9 Å, and all atoms were relaxed in the fixed cell.", "Only the neutral defect was calculated, though in a crystal with a gap a charged one may cost less.", "The remaining notes are on the crystal's structure and ground state.", "The gap in r²SCAN+rVV10 is typically 20 to 30% too narrow, by our tests."], "caution": "The crystal's structure or ground state is in some doubt; see the notes after the results.", "structure": {"cell": {"a": 6.298, "c": 6.549}, "sites": [["In", "2c", "1/3", "2/3", 0], ["Ge", "2e", 0, 0, 0.1782], ["S", "6k", 0.3433, 0, 0.2581]], "relaxed_in": "r²SCAN+rVV10", "starting_structure": "a calculated one from the Alexandria database"}, "values": {"energy_to_exchange_two_nearby_atoms_eV": 2.15}, "ground_state": {"method": "r²SCAN+rVV10", "program": "dft", "energy_above_hull_meV_per_atom": 6, "magnetic_order": "none"}, "notes_on_the_results": {"notes": ["The pair is Ge–In (3.82 Å), whose exchange takes 2.15 eV.", "The mean distance to the atoms that were nearest to each site goes from 2.25 to 2.46 Å with In on Ge's site (1 Ge and 3 S) and from 2.67 to 2.51 Å with Ge on In's site (6 S).", "The crystal's gap in r²SCAN+rVV10 is 1.44 eV, and the swap leaves 2.0 electrons in it, about 0.3 eV above the valence band. Its empty levels lie down to about 0.2 eV under the conduction band.", "A learned potential (PET-OMat) gave DFT its first guess, and found no other low minimum by pushing the atoms around this pair, leaving aside any in which it goes back.", "The remaining notes are on the crystal's structure and ground state.", "The crystal lies 6 meV per atom above another structure of this formula, one from our own calculations in space group R-3."]}, "run_times": {"this_property": ["The learned potential PET-OMat, relaxations of a supercell with an antisite pair (60 atoms, 1 defect position): 25 s on 16 vCPUs (Intel Xeon).", "r²SCAN+rVV10 relaxation in a fixed cell, 2 runs (60 atoms, 9 k-points): 29 s (4 steps) and 35 s (6 steps) on 16 vCPUs (AMD EPYC).", "r²SCAN+rVV10 single point, 3 runs (60 atoms): from 36 s (18 k-points) to 46 s (9 k-points, spin-polarised) on 16 vCPUs (AMD EPYC), summing to 2.1 min.", "r²SCAN+rVV10 single point, 2 runs (10 atoms): 10 s (108 k-points) and 15 s (54 k-points) on 4 vCPUs (AMD EPYC).", "Together these used 59 vCPU-minutes.", "Its runs, timed or not, include those on the perfect crystal."]}}